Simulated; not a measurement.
{"formula": "BiZnO2I", "space_group": "P2_1/m", "property": "band gap", "method": {"name": "HSE06, without phonons or spin–orbit coupling, but for the values that name the coupling", "program": "dft", "known_error": "In our tests on 56 compounds of Tl, Pb or Bi, HSE06 without spin–orbit coupling missed the measured gap by 0.5 eV on average, and was usually too wide."}, "notes": ["The change that spin–orbit coupling makes to the gap is from HSE06 made self-consistent with it.", "In our tests on 16 gaps under 4 eV, HSE06 with the coupling was 0.2 eV narrower than measured on average, and it can be 1 eV narrower in an ionic crystal.", "Coordinates of k are in the reciprocal axes of the conventional cell."], "structure": {"cell": {"a": 7.071, "b": 4.167, "c": 7.151, "beta": 93.63}, "sites": [["Bi", "2e", 0.1778, 0.25, 0.1274], ["Zn", "2e", 0.079, 0.25, 0.6336], ["O", "2e", 0.0066, 0.25, 0.3638], ["O", "2e", 0.9553, 0.25, 0.8869], ["I", "2e", 0.4429, 0.25, 0.731]], "relaxed_in": "r²SCAN+rVV10", "starting_structure": "a calculated one from the Alexandria database"}, "values": {"band_gap_eV": 3.53, "gap_type": "indirect", "valence_top_at": "Γ", "conduction_bottom_at": "zone-boundary point k = (0, 0, 0.5)", "least_direct_gap_eV": 3.57, "least_direct_gap_at": "zone-boundary point k = (0.5, 0, 0)", "band_gap_with_spin_orbit_eV": 2.76, "least_direct_gap_with_spin_orbit_eV": 2.92}, "ground_state": {"method": "r²SCAN+rVV10", "program": "dft", "energy_above_hull_meV_per_atom": 79, "band_gap_eV": 2.93, "band_gap_with_spin_orbit_eV": 2.24, "magnetic_order": "none"}, "run_times": {"this_property": ["HSE06 single point with band energies, 2 runs (10 atoms): 9 s (16 k-points, bands at 2 k-points) and 16 s (54 k-points, bands at 8 k-points) on 16 vCPUs (Intel Xeon).", "HSE06+SOC single point with band energies (10 atoms, 16 k-points, bands at 2 k-points): 77 s on 16 vCPUs (Intel Xeon).", "Together these used 27 vCPU-minutes."]}}